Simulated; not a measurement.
{"material": "amorphous Ni₈₀Ta₉P₆Al₅", "nominal_atomic_percent": {"Al": 5.0, "Ni": 80.0, "P": 6.0, "Ta": 9.0}, "how_its_cells_were_made": "The learned potential PET-MAD-S 1.6 cooled 6 melts of about 100 atoms (starting temperature 2000 to 2300 K) at 22 to 69 K/ps, with its pressure corrected to DFT's, to 45% of their starting temperature, and then to 300 K in a few ps. VASP, in r²SCAN at one k-point, with collinear spin from a ferromagnetic start, then relaxed each glass's atoms and volume at 0 K. So fast a quench leaves more disorder than a real glass has, and the composition may really crystallise or unmix.", "cell": "Number 6 of 6. One cell's values scatter about the glass's.", "atoms_in_the_cell": {"Al": 5, "Ni": 80, "P": 6, "Ta": 9}, "structure": {"method": "A learned potential's quench, relaxed in r²SCAN by VASP.", "cubic_cell_side_angstrom": 10.444, "positions_angstrom": {"Al": [[0.91, 0.79, 10.4], [0.28, 6.32, 2.64], [1.07, 4.57, 6.81], [6.17, 8.36, 7.07], [7.39, 0.98, 9.41]], "Ni": [[3.43, 3.92, 10.12], [2.12, 6.71, 7.32], [6.54, 7.15, 3.11], [9.86, 0.05, 5.89], [5.91, 0.92, 4.1], [2.16, 2.92, 8.29], [10.25, 2.56, 5.95], [6.01, 6.02, 8.46], [5.5, 9.32, 2.75], [9.07, 10.4, 0.55], [1.18, 3.96, 2.45], [1.43, 5.1, 9.16], [7.53, 10.19, 6.86], [0.06, 6.29, 0.32], [9.01, 8.24, 6.2], [0.82, 10.19, 2.18], [8.19, 2.68, 3.28], [0.87, 1.16, 4.12], [2.19, 1.73, 2.13], [1.87, 7.92, 2.06], [3.28, 1.46, 10.12], [8.67, 1.68, 7.44], [2.99, 5.27, 5.62], [5.87, 4.39, 10.28], [2.36, 5.68, 1.05], [9.31, 4.4, 1.77], [2.22, 10.17, 5.67], [5.8, 4.43, 6.7], [8.81, 7.84, 10.25], [3.62, 4.9, 7.92], [4.2, 6.06, 9.91], [3.25, 0.88, 7.57], [4.29, 7.89, 0.96], [8.02, 3.69, 5.88], [7.22, 3.28, 8.64], [4.52, 6.7, 6.7], [0.59, 1.18, 7.8], [5.96, 3.24, 2.31], [2.47, 5.73, 3.42], [9.19, 0.26, 3.27], [4.85, 10.34, 5.89], [9.61, 8.51, 2.19], [3.76, 3.67, 3.48], [6.41, 6.92, 0.31], [10.12, 2.02, 1.83], [3.49, 1.49, 4.43], [4.94, 8.08, 9.08], [1.74, 3.46, 4.68], [8.21, 5.35, 9.87], [9.57, 2.07, 9.64], [1.69, 9.71, 8.7], [8.4, 6.6, 1.78], [7.45, 4.93, 3.65], [0.02, 7.23, 8.47], [7.38, 8.84, 1.42], [7.84, 2.89, 0.68], [0.82, 6.41, 5.07], [5.39, 9.99, 0.35], [2.75, 7.79, 5.1], [9.6, 3.91, 8.02], [6.26, 1.84, 6.65], [0.9, 8.59, 6.75], [5.23, 8.23, 4.9], [7.07, 6.53, 5.74], [5.47, 0.08, 8.23], [8.95, 6.91, 4.16], [8.05, 1.33, 5.11], [4.71, 5.41, 1.82], [3.47, 8.79, 7.26], [1.32, 3.11, 0.23], [9.42, 5.82, 6.38], [4.53, 1.03, 2.12], [7.14, 9.09, 9.32], [8.07, 7.22, 8.1], [5.61, 2.02, 0.16], [2.76, 9.84, 0.82], [5.94, 3.17, 4.69], [3.82, 3.08, 6.16], [0.46, 8.82, 0.16], [4.02, 7.37, 3.1]], "P": [[3.74, 9.87, 9.3], [7.76, 5.13, 7.55], [3.89, 2.99, 1.47], [1.9, 1.86, 6.1], [10.06, 4.21, 10.13], [7.01, 5.03, 1.51]], "Ta": [[7.54, 9.19, 4.39], [0.37, 8.81, 4.32], [5.08, 5.57, 4.46], [9.5, 9.65, 8.45], [3.12, 9.77, 3.38], [7.11, 0.8, 1.93], [2.31, 7.5, 9.76], [4.8, 2.72, 8.38], [9.89, 4.3, 4.28]]}}, "density": {"method": "The volume that VASP's r²SCAN gave after the learned potential's quench.", "known_error": "Against 31 measured amorphous metals it was 3% high on average, and its root-mean-square error in a change was 9%.", "g_per_cm3": 9.69}}